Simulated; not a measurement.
{"formula": "Y2ScInS6", "space_group": "R3", "property": "refractive index and optical absorption", "method": {"name": "r²SCAN by independent particles, moved to HSE06's gap, without excitons, local fields, phonons or spin–orbit coupling", "program": "dft", "known_error": "In our tests on 54 crystals with direct gaps over 1.2 eV, it missed the refractive index measured below the gap by 3% on average, while Abbe numbers were about a quarter too high, and absorption near the edge was often only half the measured."}, "notes": ["The onsets share the error of HSE06's gap. In our tests on 150 semiconductors to which it gave 1 to 4 eV, HSE06 missed the measured gap by 0.3 eV on average, and was up to about 1 eV too narrow in ionic ones.", "Coordinates of k are in the reciprocal axes of the conventional cell.", "The remaining notes are on the crystal's structure and ground state.", "The gap in r²SCAN is typically 20 to 30% too narrow, by our tests."], "values": {"refractive_index_at_long_wavelengths": 2.5, "electronic_permittivity": 6.23, "refractive_index_at_589_nm": 2.68, "refractive_index_at_589_nm_by_polarisation": {"across c": 2.69, "along c": 2.68}, "birefringence_at_long_wavelengths": 0.021, "birefringence_at_589_nm": 0.009, "abbe_number": 9.3, "onset_of_direct_absorption_at_1_per_μm_eV": 2.93, "onset_above_band_gap_eV": 0.29, "onset_of_direct_absorption_at_10_per_μm_eV": 3.15, "direct_absorption_at_589_nm_per_μm": 0, "efficiency_of_an_ideal_solar_cell_0.5_μm_thick_by_direct_absorption_percent": 4.7}, "structure": {"cell": {"a": 6.731, "c": 17.961}, "sites": [["Y", "3a", 0, 0, 0], ["Y", "3a", 0, 0, 0.4954], ["Sc", "3a", 0, 0, 0.6978], ["In", "3a", 0, 0, 0.2024], ["S", "9b", 0.0415, 0.348, 0.7683], ["S", "9b", 0.0427, 0.684, 0.2684]], "relaxed_in": "r²SCAN", "starting_structure": "a calculated one from the Alexandria database"}, "ground_state": {"method": "r²SCAN", "program": "dft", "energy_above_hull_meV_per_atom": 52, "magnetic_order": "none"}, "notes_on_the_results": {"notes": ["Every transition is moved up by 0.62 eV, which makes the least direct gap 2.93 eV, as in HSE06. The band gap in HSE06 is 2.64 eV, and without phonons nothing is absorbed between the two.", "The transition across r²SCAN's least direct gap, at the zone-boundary point k = (0, 0.5, 1), is weak: its Kane energy 2|p|²/m is 0.14 eV, as a mean over polarisations (0.01 across c and 0.38 along c). The first transition at that point whose mean Kane energy is 1 eV or more lies 0.92 eV higher.", "The polarisations' onsets lie close together: their spread, from where one reaches 1 per μm to where all do, is 0.04 eV.", "Up to 10 eV, the mean ε₂, smoothed, has peaks of 7.2 at 4.2 eV, 8.1 at 5.9 eV and 6.9 at 7.1 eV.", "Sunlight (AM1.5G) offers 4.6 mA/cm² above the band gap of 2.64 eV, of which a film 500 nm thick on a mirror, with no reflection at its front, absorbs 2.2 by direct transitions. With only the radiative loss of a perfect absorber with that gap, a film's efficiency would be 4.7%."]}, "run_times": {"this_property": ["HSE06 single point with band energies (10 atoms, 50 k-points, bands at 3 k-points): 30 s on 16 vCPUs (AMD EPYC).", "r²SCAN single point with independent-particle optics, 2 runs (10 atoms, 81 k-points): 18 s (1 k-point for the optics, 33 empty bands) and 2.3 min (59 empty bands) on 4 vCPUs (AMD EPYC).", "Together these used 18 vCPU-minutes."]}}